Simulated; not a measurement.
{"formula": "MgGeO3", "space_group": "Pmma", "property": "orbital make-up of the electronic states", "method": {"name": "r²SCAN, with Löwdin's projections of the states", "program": "our DFT code", "known_error": "In our tests on 61 crystals, our DFT code and VASP agreed within 0.05 eV on a centre and 1 point on a share nine times in ten, but another choice of orbitals often changes a share by 10 to 60% of itself, and typically moves a centre by 0.1 eV, or by 0.3 for an early metal's d and 0.7 for a metal's p."}, "notes": ["Our DFT code projects the states on free atoms' orbitals, made orthogonal by Löwdin's method, and our own script averages over energy, so counts and shares are approximate.", "A shell's centre is the mean energy of the middle 80% of its filled states, over all its element's atoms, and its marks are the means around their 10% and 90% points. Its count includes its share of the bonds, so a formally empty shell has one too.", "What a shell has below the lowest energy that is counted, as in the 2s bands of N, O and F, is left out, so its count can be short.", "Energies are from the valence-band top, and states are counted down to −12 eV, or −17 for Ge 4s. A shell may have gaps between its marks, so its centre is a mean and needn't be a level. Weight in a distant band can pull a mark far out, and the centre too.", "The shares of the highest filled and the lowest empty state are means over any states that are degenerate with them. Those within 0.3 eV can differ, since a flatter band nearby can outweigh that state.", "The remaining notes are on the crystal's structure and ground state.", "The gap in r²SCAN is typically 20 to 30% too narrow, by our tests."], "caution": "Some of these results are doubtful; see the notes after them.", "structure": {"cell": {"a": 8.164, "b": 2.983, "c": 4.701}, "sites": [["Mg", "2a", 0, 0, 0], ["Ge", "2f", 0.25, 0.5, 0.4588], ["O", "2e", 0.25, 0, 0.6823], ["O", "4j", 0.0823, 0.5, 0.2365]], "relaxed_in": "r²SCAN", "starting_structure": "a calculated one from the Open Quantum Materials Database"}, "values": {"filled_shells": {"Ge 4s": {"electrons_per_atom": 0.5, "centre_eV": -7.61, "lower_mark_eV": -8.6, "upper_mark_eV": -6.1}, "Ge 4p": {"electrons_per_atom": 1.0, "centre_eV": -4.57, "lower_mark_eV": -6.2, "upper_mark_eV": -2.7}, "O 2p": {"electrons_per_atom": 5.2, "centre_eV": -2.81, "lower_mark_eV": -5.9, "upper_mark_eV": -0.9}}, "shares_within_0.3_eV_of_the_valence_band_top_percent": {"O 2p": 99, "the rest": 1}, "shares_within_0.3_eV_of_the_conduction_band_bottom_percent": {"Ge 4s": 31, "O 2p": 13, "Ge 4p": 5, "the rest": 50}, "shares_of_the_highest_filled_state_percent": {"O 2p": 99, "the rest": 1}, "shares_of_the_lowest_empty_state_percent": {"Ge 4s": 32, "O 2p": 9, "Ge 4p": 5, "the rest": 54}}, "ground_state": {"method": "r²SCAN", "program": "our DFT code", "energy_above_hull_meV_per_atom": 81, "magnetic_order": "none"}, "notes_on_the_results": {"notes": ["The rest of the states lies in shells that aren't named, such as most elements' outer s, or in no orbital, as between the atoms. At the conduction-band bottom it is so large that the named shells are a poor description. Most metals' empty p shells aren't projected on, so their neighbours' counts and shares take in part of that weight.", "The remaining notes are on the crystal's structure and ground state.", "The crystal lies 81 meV per atom above another structure of this formula, a measured one (COD 9000963) in space group C2/c."]}, "run_times": {"this_property": ["Our DFT code, r²SCAN single point with density of states (10 atoms, 162 k-points, 1,596-point k-mesh for the density of states): 10 s on 16 vCPUs (AMD EPYC)."]}}